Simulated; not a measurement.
{"formula": "GaC5NH5I3", "space_group": "P-1", "property": "spin–orbit splittings at the band edges", "method": {"name": "r²SCAN with spin–orbit coupling", "program": "dft", "known_error": "In our tests on 11 semiconductors with no atom heavier than tellurium, r²SCAN's split-off energies were typically 5% under the measured ones (in Carrier and Wei, arXiv:cond-mat/0403409), while its gaps are usually too narrow, and its spin splittings have had only one test against measurement (Sakano et al., arXiv:1205.3005)."}, "notes": ["The bands, and so the gap, were made self-consistent with spin–orbit coupling, with no atom moved.", "The crystal has an inversion, which with time reversal keeps every level twofold, so no band's spins are split.", "Coordinates of k are in the reciprocal axes of the conventional cell.", "The remaining notes are on the crystal's structure and ground state.", "In a crystal of molecules, the gap in r²SCAN+rVV10 was typically 35 to 45% narrower than by G₀W₀ in our tests.", "With spin–orbit coupling a gap in r²SCAN+rVV10 is usually too narrow, so it needn't be nearer the real one than the gap without."], "values": {"r²SCAN_gap_without_the_coupling_eV": 3.1, "r²SCAN_gap_with_the_coupling_eV": 2.92, "valence_top_at": "near k = (0.46, 0.42, −0.21)", "conduction_bottom_at": "near k = (0.29, 0.29, 0.5)", "valence_spin_splitting_meV": 0, "valence_spin_splitting_coefficient_α_eV_Å": 0, "conduction_spin_splitting_meV": 0, "conduction_spin_splitting_coefficient_α_eV_Å": 0}, "structure": {"cell": {"a": 7.166, "b": 8.897, "c": 9.736, "alpha": 74.27, "beta": 79.43, "gamma": 67.91}, "sites": [["N", "2i", 0.2118, 0.4282, 0.2705], ["H", "2i", 0.0646, 0.3689, 0.1395], ["H", "2i", 0.2902, 0.0733, 0.1748], ["H", "2i", 0.3708, 0.4685, 0.4058], ["H", "2i", 0.3893, 0.8232, 0.5487], ["H", "2i", 0.4286, 0.0255, 0.6671], ["Ga", "2i", 0.0389, 0.6685, 0.2164], ["C", "2i", 0.1879, 0.3205, 0.2073], ["C", "2i", 0.3134, 0.1561, 0.2283], ["C", "2i", 0.36, 0.3764, 0.3571], ["C", "2i", 0.4683, 0.1021, 0.3166], ["C", "2i", 0.4914, 0.2138, 0.3821], ["I", "2i", 0.0503, 0.8071, 0.4092], ["I", "2i", 0.2066, 0.765, 0.9745], ["I", "2i", 0.3128, 0.3293, 0.7944]], "relaxed_in": "r²SCAN+rVV10", "starting_structure": "a measured one from the Crystallography Open Database"}, "ground_state": {"method": "r²SCAN+rVV10", "program": "dft", "energy_above_hull_meV_per_atom": 135, "magnetic_order": "none"}, "notes_on_the_results": {"notes": ["Without the coupling, neither edge is a threefold level that lies clear of the other bands, so no split-off energy is given."]}, "run_times": {"this_property": ["r²SCAN single point, 2 runs (30 atoms): 10 s (18 k-points) and 25 s (80 k-points) on 16 vCPUs (Intel Xeon).", "r²SCAN single point with band energies, 3 runs (30 atoms, 18 k-points): from 17 s (bands at 31 k-points) to 37 s (bands at 86 k-points) on 16 vCPUs (Intel Xeon), summing to 72 s.", "r²SCAN+SOC single point with band energies (30 atoms, 18 k-points, with a search for the band edges over many further k-points): 82 s on 16 vCPUs (Intel Xeon).", "Together these used 50 vCPU-minutes."]}}